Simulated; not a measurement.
{"material": "Ag(111) on TiO₂(110) (brookite structure)", "family": "metal films on oxides and halides", "design": {"metal": "Ag(111)", "substrate": "brookite-TiO2(110)"}, "interface": "Ag(111) on TiO₂(110) (brookite structure)", "metal_structure": "fcc", "model": "A clean film on a clean face, at 0 K. It is strained to a common cell with at least six of its atoms to a layer, and never to a smaller one or a multiple of that, even where the two lattices match, so it usually meets the face at many different sites. The work of adhesion is the work to part them, or twice the metal's surface energy if that is less. The contact angle follows from it by the Young–Dupré equation.", "method": "r²SCAN+rVV10 with PAW at 450 eV, in the DFT code. The learned potential PET-MAD searched for the face's reconstruction and the film's placing, and DFT relaxed the lowest that it found, with the ceramic's lower half held and the film's outer layers rigid. There is no dipole correction. Each material's crystal and surface energy, and an insulator's band edges, were calculated once beforehand, and aren't among this design's timed runs.", "check_against_measurements": {"summary": "The work of adhesion was compared with published wetting, mostly read at second hand (Harding 1970, Ogino 1973, Li 1992, Gladkikh 2015, and others). Nearly all is of liquid drops, whose works were divided by 0.78, the median ratio of the liquids' measured tensions to the calculated surface energies. On 46 pairs, changes were 0.73 J/m² off, against 0.84 for predicting none, but changes of substrate alone were no better than predicting none, and Fe, Co and Ni on silica came out about 1 J/m² too low. So the least change is supported only for a change of metal. A single contact angle, fitted to all pairs, does better, at 0.60. Pairs that reacted in the laboratory were left out, though some are allowed here, such as Ti on MgO. The angle was not scored, and the height and the barrier are unchecked. Three pairs that were found later, on Y₂O₃ and BaTiO₃, were missed by 0.4 to 0.6 J/m², and leave those figures nearly as they are. Only 16 of the listed crystals were compared, so the rest are unchecked, as are films of Sb, Bi and compounds.", "properties": {"work of adhesion": {"bar": "missed, with an error in a change of 0.73 J/m² where at most 0.45 was allowed, and 73% of signs right where 80% were needed", "least_change_taken_as_resolved": "0.8 J/m²"}}, "failed": {"a work of adhesion's change between two substrates": "an error in a change of 0.68 J/m², against a bar of 0.45 and 0.60 for predicting no change"}}, "warnings": ["A barrier below about 1 eV may be no barrier at all, since r²SCAN's Fermi level stops near its own conduction edge, which lies up to 0.8 eV below HSE06's.", "There is no Hubbard U, and no spin unless the metal is a magnet, so electrons that pass to the oxide's cations are poorly described."], "work_of_adhesion_J_per_m2": 0.71, "work_to_part_J_per_m2": 0.71, "work_to_part_before_sides_relax_J_per_m2": 0.81, "work_to_part_by_PET_MAD_J_per_m2": 0.46, "given_back_as_sides_relax_J_per_m2": {"film": 0.01, "ceramic": 0.09}, "contact_angle_degrees": 115, "metal_surface_energy_J_per_m2": 1.24, "ceramic_surface_energy_mean_of_both_faces_J_per_m2": 1.28, "first_layer_above_highest_ceramic_atom_angstrom": 2.06, "first_layer_to_nearest_ceramic_atom": {"Ag–Ti": {"least_angstrom": 3.08, "mean_angstrom": 3.36, "film_atoms": 8, "film_atoms_near_the_least": 6, "near_means_within_angstrom": 0.35}, "Ag–O": {"least_angstrom": 2.32, "mean_angstrom": 2.61, "film_atoms": 8, "film_atoms_near_the_least": 5, "near_means_within_angstrom": 0.35}}, "in_the_top_angstrom_of_a_cell_of_the_bare_face": "7 O and 2 Ti", "area_angstrom2": 57.2, "film_principal_strains": [0.0521, -0.0555], "angle_as_laid_between_film_shortest_in_plane_bond_and_face_shortest_repeat_degrees": 0.0, "k_mesh": [5, 3, 1], "electron_barrier_with_HSE06_edges_eV": 0.4, "ceramic_HSE06_gap_on_its_mesh_eV": 3.87, "barrier_range_over_the_middle_atoms_eV": 1.37, "barrier_definition": "The bulk's HSE06 conduction edge, lined up on the electrostatic potential at the slab's middle atoms, less the slab's r²SCAN+rVV10 Fermi level. The range is the span of those atoms' line-ups. That span is between single sites of a thin, relaxed slab, and isn't the mean's error. In 173 test designs the innermost atoms alone moved the mean by at most about 0.25 eV.", "bulk_HSE06_and_r2SCAN_edges_seconds_on_16_CPUs": 169, "crystals": ["TiO₂ is indexed in Pbca, with a = 5.121 Å, b = 9.170 Å, c = 5.443 Å, as DFT relaxed it. It started from the Crystallography Open Database's entry 9009087, which PET-MAD relaxed first."], "structure_relaxed_by_PET_MAD": {"cell_angstrom": [[0.0, 5.443, 0.0], [-10.503, 0.0, 0.0], [0.0, 0.0, 28.242]], "elements": ["Ti", "O", "O", "O", "Ti", "O", "O", "Ti", "O", "O", "O", "Ti", "Ti", "O", "O", "O", "Ti", "O", "O", "Ti", "O", "O", "O", "Ti", "Ti", "O", "O", "O", "Ti", "O", "O", "Ti", "O", "O", "O", "Ti", "Ti", "O", "O", "O", "Ti", "O", "O", "Ti", "O", "O", "O", "Ti", "Ag", "Ag", "Ag", "Ag", "Ag", "Ag", "Ag", "Ag", "Ag", "Ag", "Ag", "Ag", "Ag", "Ag", "Ag", "Ag", "Ag", "Ag", "Ag", "Ag", "Ag", "Ag", "Ag", "Ag", "Ag", "Ag", "Ag", "Ag", "Ag", "Ag", "Ag", "Ag"], "positions_angstrom": [[-10.172, 2.935, 6.616], [-6.05, 1.974, 5.5], [-0.985, 3.722, 5.784], [-8.752, 4.314, 5.97], [-4.798, 0.796, 6.253], [-8.629, 1.864, 6.11], [-3.241, 5.202, 6.058], [-7.122, 3.183, 6.277], [-3.63, 2.246, 6.528], [-0.433, 0.994, 6.458], [-6.075, 4.71, 6.454], [-1.69, 5.083, 6.922], [-9.16, 0.308, 7.065], [-5.045, 0.899, 8.089], [-10.273, 4.433, 7.96], [-7.306, 3.223, 8.161], [-3.476, 2.324, 8.275], [-7.833, 0.509, 8.415], [-1.94, 3.429, 8.383], [-6.151, 4.905, 8.569], [-2.271, 0.665, 8.569], [-9.879, 2.006, 8.496], [-4.76, 3.627, 8.73], [-0.387, 3.238, 9.452], [-8.133, 2.206, 9.537], [-3.766, 1.817, 10.284], [-9.142, 3.424, 10.551], [-6.25, 4.762, 10.457], [-2.376, 0.55, 10.399], [-6.583, 1.999, 10.65], [-0.698, 4.909, 10.621], [-5.048, 3.115, 10.714], [-1.189, 2.181, 10.852], [-8.731, 0.975, 11.066], [-3.484, 4.553, 10.918], [-9.862, 5.098, 11.902], [-6.837, 0.334, 12.035], [-2.477, 0.754, 12.58], [-8.05, 4.437, 12.595], [-4.91, 3.219, 12.49], [-1.395, 2.221, 12.714], [-5.31, 0.279, 12.998], [-10.363, 3.558, 12.955], [-3.752, 4.663, 12.751], [-10.279, 1.091, 13.037], [-7.543, 1.703, 13.28], [-2.456, 3.497, 13.496], [-8.859, 2.487, 12.395], [-7.737, 4.622, 15.609], [-15.621, 3.244, 15.648], [-12.974, 4.62, 15.71], [-10.329, 3.311, 15.684], [-7.711, 7.343, 15.637], [-15.596, 5.968, 15.586], [-13.008, 7.326, 15.719], [-10.388, 6.031, 15.637], [-8.73, 5.976, 17.984], [-16.616, 4.616, 17.988], [-14.006, 5.979, 18.021], [-11.348, 4.646, 18.031], [-8.709, 3.252, 18.01], [-16.612, 7.329, 18.0], [-13.994, 3.261, 18.046], [-11.348, 7.368, 18.022], [-9.725, 7.335, 20.39], [-7.099, 5.975, 20.39], [-14.976, 7.335, 20.39], [-12.35, 5.975, 20.39], [-9.725, 4.614, 20.39], [-7.099, 3.253, 20.39], [-14.976, 4.614, 20.39], [-12.35, 3.253, 20.39], [-7.974, 4.614, 22.742], [-15.851, 3.253, 22.742], [-13.226, 4.614, 22.742], [-10.6, 3.253, 22.742], [-7.974, 7.335, 22.742], [-15.851, 5.975, 22.742], [-13.226, 7.335, 22.742], [-10.6, 5.975, 22.742]]}, "structure_relaxed_by_DFT": {"cell_angstrom": [[0.0, 5.443, 0.0], [-10.503, 0.0, 0.0], [0.0, 0.0, 28.242]], "elements": ["Ti", "O", "O", "O", "Ti", "O", "O", "Ti", "O", "O", "O", "Ti", "Ti", "O", "O", "O", "Ti", "O", "O", "Ti", "O", "O", "O", "Ti", "Ti", "O", "O", "O", "Ti", "O", "O", "Ti", "O", "O", "O", "Ti", "Ti", "O", "O", "O", "Ti", "O", "O", "Ti", "O", "O", "O", "Ti", "Ag", "Ag", "Ag", "Ag", "Ag", "Ag", "Ag", "Ag", "Ag", "Ag", "Ag", "Ag", "Ag", "Ag", "Ag", "Ag", "Ag", "Ag", "Ag", "Ag", "Ag", "Ag", "Ag", "Ag", "Ag", "Ag", "Ag", "Ag", "Ag", "Ag", "Ag", "Ag"], "positions_angstrom": [[-10.172, 2.935, 6.616], [-6.05, 1.974, 5.5], [-0.985, 3.722, 5.784], [-8.752, 4.314, 5.97], [-4.798, 0.796, 6.253], [-8.629, 1.864, 6.11], [-3.241, 5.202, 6.058], [-7.122, 3.183, 6.277], [-3.63, 2.246, 6.528], [-0.433, 0.994, 6.458], [-6.075, 4.71, 6.454], [-1.69, 5.083, 6.922], [-9.16, 0.308, 7.065], [-5.045, 0.899, 8.089], [-10.273, 4.433, 7.96], [-7.306, 3.223, 8.161], [-3.476, 2.324, 8.275], [-7.833, 0.509, 8.415], [-1.94, 3.429, 8.383], [-6.151, 4.905, 8.569], [-2.271, 0.665, 8.569], [-9.879, 2.006, 8.496], [-4.76, 3.627, 8.73], [-0.387, 3.238, 9.452], [-8.133, 2.206, 9.537], [-3.739, 1.846, 10.282], [-9.147, 3.462, 10.532], [-6.253, 4.786, 10.432], [-2.363, 0.543, 10.421], [-6.554, 2.029, 10.617], [-0.713, 4.912, 10.596], [-5.026, 3.13, 10.731], [-1.151, 2.18, 10.841], [-8.714, 0.987, 11.02], [-3.509, 4.577, 10.908], [-9.829, 5.086, 11.862], [-6.837, 0.369, 12.005], [-2.464, 0.75, 12.537], [-8.045, 4.473, 12.592], [-4.923, 3.246, 12.509], [-1.382, 2.231, 12.73], [-5.302, 0.329, 12.965], [-10.371, 3.565, 12.95], [-3.762, 4.705, 12.757], [-10.234, 1.084, 13.0], [-7.516, 1.755, 13.214], [-2.467, 3.502, 13.443], [-8.876, 2.486, 12.344], [-7.774, 4.618, 15.447], [-15.652, 3.25, 15.483], [-13.008, 4.64, 15.582], [-10.371, 3.331, 15.518], [-7.726, 7.339, 15.516], [-15.614, 5.965, 15.436], [-13.026, 7.342, 15.574], [-10.41, 6.059, 15.487], [-8.74, 5.982, 17.809], [-16.636, 4.629, 17.804], [-14.021, 5.986, 17.849], [-11.353, 4.65, 17.853], [-8.727, 3.26, 17.825], [-16.61, 7.343, 17.828], [-14.01, 3.268, 17.87], [-11.357, 7.375, 17.844], [-9.711, 7.34, 20.191], [-7.085, 5.979, 20.191], [-14.962, 7.34, 20.191], [-12.336, 5.979, 20.191], [-9.711, 4.618, 20.191], [-7.085, 3.258, 20.191], [-14.962, 4.618, 20.191], [-12.336, 3.258, 20.191], [-7.96, 4.619, 22.544], [-15.837, 3.258, 22.544], [-13.212, 4.619, 22.544], [-10.586, 3.258, 22.544], [-7.96, 7.34, 22.544], [-15.837, 5.979, 22.544], [-13.212, 7.34, 22.544], [-10.586, 5.979, 22.544]]}, "run_times": ["search of a film's placings with PET-MAD (80 atoms): 82 s on 16 vCPUs (AMD EPYC).", "r²SCAN+rVV10 relaxation of a slab, 5 runs (32 to 80 atoms): 32 to 179 s each on 16 vCPUs (AMD EPYC, Intel Xeon).", "r²SCAN+rVV10 levels of a slab (80 atoms): 60 s on 16 vCPUs (AMD EPYC)."]}